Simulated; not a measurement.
{"material": "amorphous Ta₀.₉Ga₀.₁O₂.₄ on monolayer WSe₂", "family": "amorphous insulators on monolayer channels", "design": {"channel": "WSe2", "host": "Ta", "guest": "Ga", "share": 0.1, "nitrogen": 0}, "what": "one cell of amorphous Ta₀.₉Ga₀.₁O₂.₄", "formula": "Ga3Ta27O72", "method": "Quenched from the melt with the learned potential PET-MAD, which also gave the vibrations, and relaxed with its cell in r²SCAN (our DFT code). The gap with vibrations is from one snapshot, so its difference from the gap at rest is noisy. A gap is at Γ. It passes over one filled level for every 20 anions, and up to as many empty ones that are spread over fewer than ten atoms. The optical permittivity is from r²SCAN in VASP.", "check_against_measurements": {"summary": "This method failed its check, against 20 barriers for holes by photoemission on MoS₂ and WS₂ of one or more layers. A change of insulator was 1.31 eV off (root mean square), where 0.5 was allowed and predicting no change gives 1.28. The values were 1.0 eV off, and the worst, one each of TiO₂ and ZnO, 2.5 eV. Three changes of channel on silica were 0.95 eV off, against 0.57. Six conduction edges by internal photoemission were from 0.4 eV too low to 1.4 eV too high. These figures are from before hydrogen was tethered to the anions in the melt. The channel's gap, which the barrier for electrons subtracts, is unchecked, as are the density, the permittivity and the bonds.", "properties": {}}, "caveats": ["By our own rule, a cell is partly crystallised if its cations' strongest Bragg peak is over half a perfect crystal's. Glassy ones have 0.15 to 0.4 of it, and some lie between.", "The hybrid's gaps of these glasses can miss those of real films by about 2 eV either way. Silica's is 9.9 eV against a measured 8.9 (Afanas'ev and Stesmans, 2000)."], "quench_ps": 13.8, "partly_crystallised": false, "density_g_cm3": 6.787, "optical_permittivity_zz": 3.832, "gap_ev": {"r2scan": 3.982, "hse06": 5.048, "dielectric_dependent_pbe0": 5.916, "dielectric_dependent_pbe0_with_vibrations": 5.748}, "cations": {"Ga": {"anions_around": 4.667, "median_bond_angstrom": 1.906}, "Ta": {"anions_around": 5.556, "median_bond_angstrom": 1.945}}, "largest_force_left_ev_angstrom": 0.034, "structure_from_learned_potential": {"lattice_angstrom": [[11.634, 0.0, 0.0], [0.0, 11.634, 0.0], [0.0, 0.0, 11.634]], "sites_fractional": [["Ga", 0.1845, 0.7064, 0.342], ["Ta", 0.9536, 0.3534, 0.5669], ["O", 0.6024, 0.3008, 0.2566], ["O", 0.3805, 0.0866, 0.9525], ["Ta", 0.3738, 0.8905, 0.4164], ["O", 0.8608, 0.2346, 0.6199], ["O", 0.0654, 0.3785, 0.6775], ["Ta", 0.8368, 0.9227, 0.9335], ["O", 0.4143, 0.2767, 0.6907], ["O", 0.4003, 0.5585, 0.9593], ["Ga", 0.6938, 0.9194, 0.6522], ["O", 0.4178, 0.1368, 0.1875], ["O", 0.6921, 0.0715, 0.6156], ["O", 0.0019, 0.2368, 0.1209], ["Ta", 0.6321, 0.7332, 0.4095], ["Ta", 0.3093, 0.7224, 0.9681], ["O", 0.3892, 0.2952, 0.344], ["O", 0.3297, 0.4251, 0.1636], ["O", 0.3188, 0.8624, 0.0417], ["O", 0.2785, 0.4138, 0.4778], ["Ta", 0.6414, 0.8462, 0.116], ["O", 0.8682, 0.4131, 0.9595], ["O", 0.5933, 0.1584, 0.8135], ["O", 0.1944, 0.7293, 0.496], ["O", 0.9728, 0.8432, 0.9274], ["O", 0.2606, 0.3807, 0.8327], ["O", 0.7824, 0.2049, 0.0923], ["O", 0.2592, 0.8471, 0.2977], ["Ta", 0.7218, 0.2005, 0.7024], ["O", 0.5135, 0.9424, 0.1167], ["Ta", 0.0796, 0.9229, 0.2681], ["Ta", 0.4414, 0.1862, 0.8212], ["O", 0.2404, 0.8557, 0.6992], ["Ta", 0.5199, 0.1748, 0.314], ["Ta", 0.2632, 0.4036, 0.3145], ["O", 0.4008, 0.7678, 0.8391], ["O", 0.7114, 0.4097, 0.4048], ["O", 0.6656, 0.0839, 0.2826], ["O", 0.506, 0.434, 0.5291], ["Ta", 0.4134, 0.8873, 0.7246], ["Ta", 0.5559, 0.5701, 0.012], ["O", 0.6504, 0.622, 0.5336], ["O", 0.9713, 0.6306, 0.0163], ["O", 0.5718, 0.8845, 0.7416], ["Ta", 0.9612, 0.3408, 0.2653], ["O", 0.0694, 0.01, 0.5992], ["O", 0.8043, 0.2212, 0.8419], ["O", 0.662, 0.5457, 0.8935], ["O", 0.7273, 0.5731, 0.1008], ["O", 0.2531, 0.6463, 0.1045], ["Ta", 0.8045, 0.0953, 0.2063], ["O", 0.5214, 0.2026, 0.475], ["Ta", 0.6738, 0.452, 0.2404], ["Ta", 0.6709, 0.4619, 0.5462], ["O", 0.537, 0.7199, 0.0685], ["O", 0.2047, 0.557, 0.3046], ["Ta", 0.1078, 0.4093, 0.836], ["O", 0.8344, 0.4628, 0.5952], ["O", 0.9693, 0.4112, 0.4089], ["Ta", 0.0969, 0.5982, 0.1159], ["O", 0.0442, 0.2288, 0.496], ["O", 0.8829, 0.1984, 0.3074], ["O", 0.7472, 0.9776, 0.083], ["O", 0.429, 0.8545, 0.5683], ["O", 0.2466, 0.9587, 0.4947], ["O", 0.1258, 0.0703, 0.3333], ["O", 0.6918, 0.8424, 0.5127], ["Ta", 0.01, 0.7108, 0.8275], ["O", 0.4392, 0.3077, 0.939], ["Ta", 0.8177, 0.5611, 0.9646], ["O", 0.8244, 0.4036, 0.2073], ["O", 0.9158, 0.0678, 0.9621], ["O", 0.2364, 0.254, 0.0438], ["O", 0.0759, 0.7417, 0.2175], ["O", 0.5506, 0.4574, 0.1229], ["O", 0.4524, 0.0127, 0.3655], ["O", 0.6873, 0.8107, 0.2642], ["O", 0.1968, 0.0312, 0.1365], ["O", 0.1451, 0.2964, 0.2776], ["O", 0.6434, 0.5939, 0.311], ["Ta", 0.8994, 0.2299, 0.9704], ["Ta", 0.1456, 0.1082, 0.4936], ["Ga", 0.1478, 0.1827, 0.1525], ["O", 0.3883, 0.0459, 0.743], ["O", 0.0379, 0.2745, 0.8924], ["O", 0.7411, 0.7932, 0.9906], ["O", 0.1541, 0.4776, 0.994], ["O", 0.1661, 0.7258, 0.903], ["O", 0.8572, 0.6544, 0.8312], ["O", 0.6553, 0.3386, 0.6617], ["Ta", 0.3118, 0.3867, 0.0054], ["Ta", 0.1324, 0.8528, 0.5861], ["O", 0.9374, 0.9813, 0.2158], ["O", 0.0172, 0.7776, 0.6823], ["Ta", 0.3629, 0.0175, 0.0892], ["O", 0.0446, 0.8717, 0.409], ["Ta", 0.4014, 0.3081, 0.5269], ["O", 0.031, 0.4756, 0.1896], ["O", 0.479, 0.7598, 0.3798], ["O", 0.7956, 0.9316, 0.7823], ["O", 0.2785, 0.1859, 0.5313], ["O", 0.0628, 0.5609, 0.7979]]}, "structure_after_r2scan": {"lattice_angstrom": [[11.668, 0.103, -0.115], [0.103, 11.619, -0.052], [-0.115, -0.052, 11.275]], "sites_fractional": [["Ga", 0.2323, 0.7294, 0.2814], ["Ta", 0.9301, 0.3305, 0.5791], ["O", 0.5686, 0.2953, 0.253], ["O", 0.362, 0.0899, 0.9744], ["Ta", 0.3888, 0.8894, 0.4169], ["O", 0.8323, 0.2091, 0.6055], ["O", 0.0424, 0.3515, 0.697], ["Ta", 0.8356, 0.9336, 0.922], ["O", 0.4008, 0.2541, 0.7102], ["O", 0.4053, 0.5491, 0.9698], ["Ga", 0.6885, 0.9133, 0.6412], ["O", 0.3843, 0.1154, 0.2175], ["O", 0.6488, 0.0615, 0.61], ["O", 0.0012, 0.2493, 0.1348], ["Ta", 0.6329, 0.7229, 0.4011], ["Ta", 0.3178, 0.7065, 0.9614], ["O", 0.3676, 0.2921, 0.3595], ["O", 0.3483, 0.4434, 0.183], ["O", 0.3272, 0.8586, 0.0086], ["O", 0.278, 0.4368, 0.4902], ["Ta", 0.6404, 0.85, 0.1037], ["O", 0.9089, 0.4175, 0.9363], ["O", 0.5971, 0.1459, 0.8439], ["O", 0.2449, 0.7634, 0.4465], ["O", 0.9693, 0.8491, 0.894], ["O", 0.2464, 0.386, 0.856], ["O", 0.7782, 0.2138, 0.0871], ["O", 0.2973, 0.8811, 0.2585], ["Ta", 0.7077, 0.1759, 0.7098], ["O", 0.5098, 0.9421, 0.1159], ["Ta", 0.0793, 0.9434, 0.2484], ["Ta", 0.4424, 0.167, 0.8431], ["O", 0.2679, 0.8386, 0.6858], ["Ta", 0.5006, 0.1671, 0.3275], ["Ta", 0.2587, 0.4235, 0.3246], ["O", 0.4175, 0.729, 0.8302], ["O", 0.6824, 0.3946, 0.4245], ["O", 0.6567, 0.0972, 0.2831], ["O", 0.4893, 0.4336, 0.5715], ["Ta", 0.4371, 0.86, 0.7303], ["Ta", 0.5765, 0.571, 0.9893], ["O", 0.641, 0.611, 0.5307], ["O", 0.9731, 0.6425, 0.0034], ["O", 0.5961, 0.8471, 0.747], ["Ta", 0.9527, 0.3536, 0.2717], ["O", 0.0983, 0.0025, 0.617], ["O", 0.8155, 0.2206, 0.838], ["O", 0.6717, 0.5301, 0.8587], ["O", 0.7402, 0.6033, 0.0538], ["O", 0.2523, 0.67, 0.1165], ["Ta", 0.7939, 0.1066, 0.2075], ["O", 0.5048, 0.2055, 0.4912], ["Ta", 0.6581, 0.4301, 0.2524], ["Ta", 0.6537, 0.4532, 0.5716], ["O", 0.5417, 0.7204, 0.049], ["O", 0.1873, 0.574, 0.2958], ["Ta", 0.0894, 0.3989, 0.8538], ["O", 0.8154, 0.443, 0.6247], ["O", 0.9477, 0.4076, 0.4286], ["Ta", 0.0862, 0.6025, 0.1199], ["O", 0.022, 0.2078, 0.501], ["O", 0.8687, 0.2143, 0.3105], ["O", 0.7476, 0.9816, 0.0832], ["O", 0.4559, 0.8431, 0.5659], ["O", 0.2741, 0.9792, 0.4927], ["O", 0.1382, 0.1005, 0.316], ["O", 0.7041, 0.8307, 0.5037], ["Ta", 0.0218, 0.7107, 0.8085], ["O", 0.4385, 0.3, 0.9566], ["Ta", 0.8286, 0.5623, 0.9252], ["O", 0.807, 0.4093, 0.2072], ["O", 0.9226, 0.0659, 0.9775], ["O", 0.2413, 0.2674, 0.08], ["O", 0.0834, 0.778, 0.2068], ["O", 0.5811, 0.4563, 0.099], ["O", 0.4872, 0.0021, 0.3809], ["O", 0.6879, 0.801, 0.2528], ["O", 0.1725, 0.025, 0.12], ["O", 0.1304, 0.3322, 0.2924], ["O", 0.6465, 0.584, 0.3011], ["Ta", 0.9067, 0.2265, 0.9722], ["Ta", 0.1422, 0.1047, 0.4931], ["Ga", 0.1476, 0.1883, 0.1743], ["O", 0.4138, 0.0151, 0.7696], ["O", 0.0564, 0.25, 0.9113], ["O", 0.7319, 0.8149, 0.9608], ["O", 0.1499, 0.4848, 0.0217], ["O", 0.176, 0.7136, 0.8865], ["O", 0.8614, 0.6662, 0.8024], ["O", 0.6415, 0.3162, 0.6795], ["Ta", 0.3204, 0.389, 0.0215], ["Ta", 0.1591, 0.8538, 0.569], ["O", 0.9318, 0.9963, 0.223], ["O", 0.0485, 0.7617, 0.6543], ["Ta", 0.3454, 0.9976, 0.1026], ["O", 0.0749, 0.9177, 0.4104], ["Ta", 0.3853, 0.31, 0.5448], ["O", 0.9957, 0.5053, 0.2024], ["O", 0.4807, 0.7493, 0.3634], ["O", 0.7887, 0.9782, 0.7714], ["O", 0.2509, 0.2058, 0.546], ["O", 0.0531, 0.5509, 0.7972]]}, "run_times": ["r²SCAN and HSE06 on the channel in our DFT code, 2 runs (3 to 12 atoms): 24 to 45 s each on 16 vCPUs (AMD EPYC, Intel Xeon).", "melt, quench and vibrations of the glass with PET-MAD, 6 runs (102 atoms): 1,835 to 2,426 s each on 4 vCPUs (AMD EPYC).", "r²SCAN relaxation of the glass in our DFT code, 6 runs (102 atoms): 229 to 603 s each on 16 vCPUs (AMD EPYC).", "levels of the glass in our DFT code, once with HSE06 and twice with dielectric-dependent PBE0, 6 runs (102 atoms): 253 to 460 s each on 16 vCPUs (AMD EPYC, Intel Xeon).", "melt and quench of the film with PET-MAD, 16 runs (128 atoms): 971 to 2,256 s each on 4 vCPUs (AMD EPYC, Intel Xeon).", "relaxation of the sheet on the film with PET-MAD and D3, 16 runs (164 atoms): 318 to 765 s each on 4 vCPUs (AMD EPYC, Intel Xeon).", "r²SCAN+rVV10 relaxation of the stack in our DFT code, 16 runs (164 atoms): 89 to 148 s each on 16 vCPUs (AMD EPYC)."]}